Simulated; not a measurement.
{"formula": "CsRb2AlSb2", "space_group": "Ibam", "property": "refractive index and optical absorption", "method": {"name": "r²SCAN+rVV10 by independent particles, moved to HSE06's gap, without excitons, local fields, phonons or spin–orbit coupling", "program": "dft", "known_error": "In our tests on 54 crystals with direct gaps over 1.2 eV, it missed the refractive index measured below the gap by 3% on average, while Abbe numbers were about a quarter too high, and absorption near the edge was often only half the measured."}, "notes": ["If p, d or f levels of Sb form a band edge, spin–orbit coupling mixes them, which can brighten a weak or forbidden transition, though not one that parity forbids, and can shrink the spread between polarisations.", "The onsets share the error of HSE06's gap. In our tests on 150 semiconductors to which it gave 1 to 4 eV, HSE06 missed the measured gap by 0.3 eV on average, and was up to about 1 eV too narrow in ionic ones.", "The remaining notes are on the crystal's structure and ground state.", "Without spin–orbit coupling, a narrow gap in r²SCAN+rVV10 of a compound of Sb, Te, Hg or Tl can be too wide as well as too narrow."], "structure": {"cell": {"a": 9.149, "b": 15.042, "c": 7.304}, "sites": [["Cs", "4a", 0, 0, 0.25], ["Rb", "8j", 0.1947, 0.3245, 0], ["Al", "4b", 0.5, 0, 0.25], ["Sb", "8j", 0.1691, 0.5914, 0]], "relaxed_in": "r²SCAN+rVV10", "starting_structure": "a calculated one from the Open Quantum Materials Database"}, "values": {"refractive_index_at_long_wavelengths": 2.64, "electronic_permittivity": 6.95, "refractive_index_at_589_nm": 2.9, "refractive_index_at_589_nm_by_polarisation": {"along a": 2.78, "along b": 2.69, "along c": 3.25}, "birefringence_at_long_wavelengths": 0.162, "birefringence_at_589_nm": 0.561, "abbe_number": null, "onset_of_direct_absorption_at_1_per_μm_eV": 1.47, "onset_above_band_gap_eV": 0.33, "onset_of_direct_absorption_at_10_per_μm_eV": 1.93, "direct_absorption_at_589_nm_per_μm": 17, "efficiency_of_an_ideal_solar_cell_0.5_μm_thick_by_direct_absorption_percent": 23.4}, "ground_state": {"method": "r²SCAN+rVV10", "program": "dft", "energy_above_hull_meV_per_atom": 23, "magnetic_order": "none"}, "notes_on_the_results": {"notes": ["Every transition is moved up by 0.32 eV, which makes the least direct gap 1.14 eV, as in HSE06. That is also its band gap.", "The transition across r²SCAN+rVV10's least direct gap, at Γ, is forbidden or nearly so: its Kane energy 2|p|²/m is under 0.01 eV. The first transition at that point whose mean Kane energy is 1 eV or more lies 0.30 eV higher.", "Direct absorption that is under 1 per μm, but can still matter in a thick piece, begins at the least direct gap of 1.14 eV.", "Some polarisation reaches 1 per μm at 1.42 eV, and at 1.61 eV all of them do, a spread of 0.19 eV. By axis, it is first reached at 1.47 eV along a, 1.42 eV along b and 1.61 eV along c.", "Up to 8 eV, the mean ε₂, smoothed by 0.1 eV, has peaks of 4.3 at 2.1 eV and 10 at 3.9 eV.", "Light of 589 nm lies above the direct gap, so the index there is the real part of a complex one, which we haven't tested and which can change fast with the wavelength. The mean index doesn't rise from 656 nm to 486, where it is 3.28 and 3.16, so it has no Abbe number.", "Sunlight (AM1.5G) offers 43.1 mA/cm² above the band gap of 1.14 eV, of which a film 500 nm thick on a mirror, with no reflection at its front, absorbs 30.5. With only the radiative loss of a perfect absorber with that gap, a film's efficiency would be 23.4%."]}, "run_times": {"this_property": ["HSE06 single point with band energies (12 atoms, 32 k-points, bands at 5 k-points): 28 s on 32 vCPUs (Intel Xeon).", "r²SCAN+rVV10 single point with independent-particle optics (12 atoms, 72 k-points, 36-point k-mesh for the optics, 144 bands, k·p interpolation between the k-points): 1.7 min on 4 vCPUs (Intel Xeon).", "r²SCAN+rVV10 single point with independent-particle optics (12 atoms, 72 k-points, 1 k-point for the optics, 22 empty bands): 83 s on 4 vCPUs (Intel Xeon).", "Together these used 27 vCPU-minutes."]}}